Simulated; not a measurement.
{"formula": "Sr2CrF6", "space_group": "P4_2/mnm", "property": "effective masses", "method": {"name": "r²SCAN+U without spin–orbit coupling or phonons, as the bare bands' conductivity masses, averaged over each edge's carriers at 300 K", "program": "The DFT code and BoltzTraP2 26.3.1"}, "notes": ["A carrier's mass is the harmonic mean over directions.", "The distance to the next band is the least at one k-point, among the states within 0.1 eV of the edge.", "A density-of-states mass is that of one band with both spins which would hold as many carriers.", "The moments are held in their order, which a real crystal may have lost at 300 K. Another order, even of nearly the same energy, can halve or double a heavy mass.", "Values are capped at 50 mₑ. A heavier mass is only rough, and the interpolation's noise can make it far too light.", "These masses can depend strongly on the U, and with the same U two codes differed by a quarter in one of our tests. Real carriers in such a crystal may hop as small polarons, which are left out.", "The remaining notes are on the crystal's structure and ground state.", "In our tests on five chlorides and bromides, the gap in r²SCAN with a U was up to 1.5 eV too narrow. We have tested no fluoride, whose gap may be several eV too narrow.", "r²SCAN+U can choose the wrong magnetic order, or give one to a crystal that really has none."], "caution": "Some of these results are doubtful; see the notes after them.", "structure": {"cell": {"a": 5.215, "c": 11.159}, "sites": [["Sr", "4e", 0, 0, 0.3356], ["Cr", "2a", 0, 0, 0], ["F", "4f", 0.2723, 0.2723, 0], ["F", "8j", 0.3194, 0.3194, 0.344]], "relaxed_in": "r²SCAN+U (U = 1 eV on Cr)", "starting_structure": "a calculated one from the Alexandria database"}, "values": {"electron_mass_mₑ": 1.3, "electron_masses_by_direction_mₑ": {"in the ab plane": 1.4, "along c": 1.1}, "electron_density_of_states_mass_mₑ": 0.73, "effective_density_of_conduction_states_at_300_K_per_cm3": 1.6e+19, "conduction_bottom_at": "Γ", "distance_to_the_next_conduction_band_of_its_spin_eV": 0.16, "distance_to_the_conduction_bottom_of_the_other_spin_eV": 0.43, "hole_mass_mₑ": "over 50", "hole_masses_by_direction_mₑ": {"in the ab plane": 42, "along c": "over 50"}, "hole_density_of_states_mass_mₑ": 23, "effective_density_of_valence_states_at_300_K_per_cm3": 2.8e+21, "valence_top_at": "Z", "distance_to_the_next_valence_band_of_its_spin_eV": 0.0, "distance_to_the_valence_top_of_the_other_spin_eV": "over 3"}, "ground_state": {"method": "r²SCAN+U", "program": "dft", "energy_above_hull_meV_per_atom": 141, "magnetic_order": "ferromagnetic", "kind_of_order_is_decided_in_this_method": false}, "notes_on_the_results": {"notes": ["The valence band comes within 0.02 eV of its top at Γ too.", "Holes, whose edge lies at Z: 41.9 mₑ in the ab plane and over 6300 along c, with a harmonic mean of 63. Their band comes within 0.02 eV of that edge at Γ, where the gap counts as direct. Their density-of-states mass, that of one band with both spins which would hold as many carriers as all their valleys do, is 23.0 mₑ. Two bands of one spin meet at the edge, to within 5 meV. The other spin's edge lies about 4.97 eV lower.", "The gap of these bands, 1.73 eV, is well under HSE06's, 3.27, but HSE06 can overstate the gaps of such compounds, so either may be the nearer.", "The remaining notes are on the crystal's structure and ground state.", "The magnetic order is undecided, since the lowest states are too close to rank with confidence.", "The gap depends on the order: in r²SCAN+U and on the same k-points, another state, with opposed spins and no net moment, has a gap that is 0.08 eV wider."], "on_the_method": {"known_error": "We have no test on magnets or on bands as narrow as its holes', whose masses depend strongly on the functional and the U, and whose real carriers often hop as small polarons."}}, "run_times": {"this_property": ["r²SCAN+U single point with band energies, 5 runs (18 atoms, 128 k-points, spin-polarised): from 14 s (bands at 30 k-points) to 51 s (bands at 320 k-points) on 16 vCPUs (AMD EPYC), summing to 2.4 min.", "BoltzTraP2, band interpolation and Boltzmann transport (18 atoms, 5 bands, 105 irreducible k-points): 3 s on 4 vCPUs (AMD EPYC).", "Together these used 38 vCPU-minutes."]}}